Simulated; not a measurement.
{"formula": "Ag3CuS2", "space_group": "I4_1/a", "property": "Seebeck coefficient against doping and temperature", "of": {"carriers": "holes"}, "method": {"name": "Boltzmann equation at a constant relaxation time, on HSE06's bands with spin–orbit coupling, as our own script fitted them to its levels and r²SCAN's", "program": "The DFT code and BoltzTraP2 26.3.1", "known_error": "In our only tests with gaps over 1 eV in r²SCAN, on three oxides and TiCoSb, whose gaps reach 2.2 eV, it fell short of all 14 measured coefficients, typically by a third."}, "notes": ["BoltzTraP2 interpolated the bands from 279 k-points that symmetry leaves distinct, and misses further points near the edges by about 2 meV.", "Each mass is that of one parabolic band with as many holes and the same conductivity or Seebeck coefficient.", "The values without an axis are for grains of all orientations side by side.", "While one sign of carrier conducts, the coefficient depends on how the relaxation time changes with energy, and not on its length. The second set of values has scattering in proportion to the density of states, which in doped crystals missed measurements by more, nearly always falling short, and sometimes had the wrong sign.", "Doping only moves the Fermi level in the static crystal's bands, which is crude at 10²¹ per cm³. Phonon drag and polarons are left out, and whether the crystal can be so doped or so heated isn't calculated.", "The remaining notes are on the crystal's structure and ground state.", "r²SCAN puts Cu's and Ag's filled d levels too high, so such a compound's gap is typically 0.6 to 1.1 eV too narrow, and can close."], "caution": "Some of these results are doubtful; see the notes after them.", "structure": {"origin_choice": 2, "cell": {"a": 9.183, "c": 10.935}, "sites": [["Ag", "8c", 0, 0, 0], ["Ag", "16f", 0.1421, 0.0044, 0.5757], ["Cu", "8e", 0, 0.25, 0.4723], ["S", "16f", 0.0145, 0.4847, 0.7776]], "relaxed_in": "r²SCAN", "starting_structure": "a calculated one from the Materials Project"}, "values": {"net_doping_per_cm3": [1e+18, 1e+19, 1e+20, 1e+21], "seebeck_coefficient_microvolt_per_K": {"300 K": [712, 514, 315, 118], "600 K": [765, 566, 368, 170], "900 K": [798, 599, 401, 203]}, "seebeck_coefficient_with_scattering_by_density_of_states_microvolt_per_K": {"300 K": [690, 492, 296, 107], "600 K": [750, 551, 353, 155], "900 K": [787, 589, 390, 194]}, "seebeck_coefficient_by_axis_microvolt_per_K": {"a": {"300 K": [710, 511, 313, 119], "600 K": [766, 568, 369, 172], "900 K": [799, 600, 402, 204]}, "c": {"300 K": [718, 520, 320, 117], "600 K": [762, 564, 365, 165], "900 K": [795, 596, 398, 200]}}, "conductivity_over_relaxation_time_1e18_per_ohm_m_s": {"300 K": [0.021, 0.21, 2.1, 19], "600 K": [0.016, 0.16, 1.6, 15], "900 K": [0.013, 0.13, 1.3, 12]}, "conductivity_over_relaxation_time_by_axis_1e18_per_ohm_m_s": {"a": {"300 K": [0.022, 0.22, 2.2, 19], "600 K": [0.017, 0.17, 1.7, 15], "900 K": [0.014, 0.14, 1.4, 13]}, "c": {"300 K": [0.019, 0.19, 1.9, 18], "600 K": [0.015, 0.15, 1.5, 14], "900 K": [0.012, 0.12, 1.2, 11]}}, "fermi_level_below_the_valence_band_top_eV": {"300 K": [-0.16, -0.1, -0.04, 0.04], "600 K": [-0.37, -0.25, -0.13, 0.01], "900 K": [-0.59, -0.41, -0.23, -0.04]}, "conductivity_mass_in_electron_masses": {"300 K": [1.3, 1.3, 1.3, 1.5], "600 K": [1.7, 1.7, 1.7, 1.9], "900 K": [2.1, 2.1, 2.1, 2.3]}, "seebeck_mass_in_electron_masses": {"300 K": [5.4, 5.4, 5.3, 4.4], "600 K": [4.1, 4.1, 4.0, 3.7], "900 K": [3.5, 3.5, 3.5, 3.3]}, "highest_power_factor_over_relaxation_time_1e10_W_per_m_K2_s": {"300 K": 32, "600 K": 43, "900 K": 50}, "doping_at_that_power_factor_per_cm3": {"300 K": 5e+20, "600 K": 8e+20, "900 K": 1e+21}, "seebeck_coefficient_at_that_power_factor_microvolt_per_K": {"300 K": 180, "600 K": 189, "900 K": 203}, "gap_of_these_bands_eV": 1.94}, "ground_state": {"method": "r²SCAN", "program": "dft", "energy_above_hull_meV_per_atom": 13, "magnetic_order": "none"}, "notes_on_the_results": {"notes": ["The bands are r²SCAN's, corrected by a fit to HSE06's own levels at 34 k-points. Near the edges the fit misses a point that is left out of it by about 6 meV, on average.", "The bands have a gap of 1.94 eV, against a gap of 1.33 eV in r²SCAN with spin–orbit coupling.", "Within 0.3 eV of their top, the valence bands have maxima at a point near k = (0.25, 0.17, 0.02) (4 valleys), at Γ (one valley), at the zone-boundary point k = (0.5, 0.5, 0) (2 valleys, 0.02 eV lower), at Γ (one valley, 0.04 eV lower) and further off at other points. Here k is in the reciprocal axes of the conventional cell. Valleys with a barrier of under 15 meV between them count as one.", "The highest power factor is sought among the dopings of 10¹⁷ to 10²¹ per cm³ that give the coefficient the carriers' own sign, and leave the Fermi level within 0.5 eV of the gap. At 900 K it is still rising at one of those limits.", "The remaining notes are on the crystal's structure and ground state.", "The crystal's relaxation moved far from the starting structure."]}, "run_times": {"this_property": ["r²SCAN+SOC single point with band energies, 12 runs (24 atoms, 3×3×3 k-mesh): from 13 s (bands at 4 k-points) to 66 s (bands at 38 k-points) on 16 vCPUs, summing to 8.6 min.", "Gaussian-process model of a hybrid's correction to the bands, 3 runs: 2 to 3 s each on 4 vCPUs (Intel Xeon), summing to 7 s.", "HSE06+SOC single point with band energies, 5 runs (24 atoms, 2×2×2 k-mesh, bands at 6 k-points, light settings): 1.7 to 2.5 min each on 32 vCPUs, summing to 10 min.", "BoltzTraP2, band interpolation and Boltzmann transport (24 atoms, 16 bands, 279 irreducible k-points): 5 s on 4 vCPUs (Intel Xeon).", "BoltzTraP2, band interpolation and search for valleys (24 atoms, 16 bands, 279 irreducible k-points): 2 s on 4 vCPUs (Intel Xeon).", "Together these used 7.7 vCPU-hours."]}}